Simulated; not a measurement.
{"material": "amorphous B₅₃Ca₂₀Si₁₈Al₉ oxide", "nominal_atomic_percent": {"Al": 3.61, "B": 21.29, "Ca": 8.03, "O": 59.84, "Si": 7.23}, "how_its_cells_were_made": "The learned potential PET-MAD-S 1.6 cooled 6 melts of about 100 atoms (starting temperature 3000 to 4000 K) at 84 to 110 K/ps, with its pressure corrected to DFT's, to 45% of their starting temperature, and then to 300 K in a few ps. VASP, in r²SCAN+rVV10 without spin, then relaxed each glass's atoms and volume at 0 K. Springs kept the hot anions from pairing. So fast a quench leaves more disorder than a real glass has, and the composition may really crystallise or unmix.", "caution": "Some of these results are doubtful; see the notes after them.", "cell": "Number 5 of 6. One cell's values scatter about the glass's.", "atoms_in_the_cell": {"Al": 3, "B": 21, "Ca": 8, "O": 58, "Si": 7}, "structure": {"method": "A learned potential's quench, last relaxed in r²SCAN+rVV10 by our DFT code.", "cubic_cell_side_angstrom": 10.899, "positions_angstrom": {"Al": [[5.5, 7.86, 2.32], [5.36, 6.89, 8.18], [10.63, 8.9, 4.21]], "B": [[10.14, 0.4, 5.43], [8.26, 3.55, 2.81], [1.75, 7.16, 5.24], [9.21, 1.05, 3.0], [8.74, 9.4, 6.34], [0.97, 5.33, 6.56], [8.23, 8.68, 8.63], [9.0, 10.66, 10.79], [4.57, 2.68, 6.93], [10.77, 5.87, 8.69], [4.99, 5.26, 1.78], [2.52, 4.56, 1.99], [3.84, 0.57, 8.15], [8.03, 2.24, 7.2], [6.57, 0.46, 2.74], [10.42, 1.47, 10.05], [5.08, 9.87, 4.35], [3.48, 4.52, 8.26], [4.13, 7.52, 10.74], [8.08, 1.92, 10.41], [4.78, 1.47, 1.65]], "Ca": [[1.21, 2.4, 7.78], [5.82, 9.92, 10.61], [3.51, 4.28, 4.95], [10.0, 3.17, 5.03], [2.35, 0.18, 10.46], [6.86, 4.86, 5.74], [2.27, 10.83, 5.63], [6.1, 10.38, 7.15]], "O": [[7.87, 0.59, 10.75], [4.46, 10.28, 5.43], [7.02, 2.78, 10.45], [4.37, 8.2, 1.02], [1.99, 3.77, 3.0], [8.91, 2.35, 2.56], [4.89, 6.04, 5.1], [8.4, 3.35, 6.72], [8.2, 4.1, 4.04], [7.46, 5.37, 10.31], [5.62, 10.67, 3.41], [3.71, 5.16, 2.32], [6.18, 1.47, 1.96], [2.63, 1.98, 4.71], [6.87, 8.78, 1.89], [6.99, 6.2, 7.88], [1.92, 5.84, 5.66], [5.8, 6.18, 2.31], [7.8, 4.21, 1.7], [2.88, 7.95, 5.23], [5.05, 7.64, 9.74], [0.46, 5.97, 9.93], [7.59, 9.52, 5.75], [10.13, 0.11, 10.15], [5.03, 8.0, 6.85], [2.96, 6.82, 10.55], [7.16, 9.43, 8.86], [9.49, 5.44, 8.52], [4.32, 0.68, 0.71], [7.92, 0.04, 2.77], [9.33, 8.63, 3.12], [7.71, 1.11, 7.63], [2.53, 0.6, 7.84], [9.34, 2.36, 10.1], [4.36, 5.47, 8.05], [5.32, 3.25, 6.0], [0.95, 10.08, 3.76], [9.98, 9.88, 5.62], [8.54, 7.62, 9.48], [1.29, 9.89, 1.05], [9.09, 8.86, 7.54], [0.57, 4.08, 6.41], [8.91, 9.53, 0.63], [10.16, 0.38, 2.21], [1.85, 4.74, 0.84], [0.78, 1.85, 9.86], [4.76, 1.44, 7.48], [0.66, 6.17, 7.6], [2.49, 4.51, 9.21], [4.38, 10.58, 8.98], [5.09, 8.45, 4.05], [5.36, 4.42, 0.76], [1.67, 1.25, 2.26], [0.07, 1.11, 6.19], [4.05, 2.32, 2.47], [9.42, 1.03, 4.45], [3.41, 3.39, 7.42], [0.53, 7.55, 4.88]], "Si": [[1.97, 5.57, 10.35], [4.48, 7.54, 5.4], [6.95, 4.19, 0.36], [0.81, 10.76, 2.26], [8.34, 9.37, 2.13], [8.12, 6.13, 9.05], [2.58, 2.21, 3.14]]}}, "density": {"method": "The volume that VASP's r²SCAN+rVV10 gave after the learned potential's quench.", "known_error": "It was 4% from the measured density (root mean square) in 45 oxide glasses and dense films.", "g_per_cm3": 2.25}, "thermal_conductivity": {"method": "Calculated by the harmonic theory of Allen and Feldman, in r²SCAN+rVV10 without spin, by our plane-wave PAW DFT code. That relaxed the cell's atoms again at its volume, to 0.003 eV/Å, and found its force constants by perturbation theory, at 500 eV and Γ. They were interpolated to 4×4×4 wavevectors, with the long-ranged forces of the Born charges. A mode's diffusivity sums its couplings to the others by the heat flux, and we gave that sum's delta function a Gaussian's standard deviation of 1.6 meV, which is four spacings of the lower half of the modes. The modes have Bose–Einstein statistics, and the structure is frozen at every temperature. Anharmonicity, the long free paths of sound waves, any electrons' heat and a film's interfaces are left out.", "known_error": "It usually reads low, and it failed its check on films. For about 55 bulk oxide glasses at room temperature, it gave a median 0.8 of the measured value, and 0.65 to 1.1 for eight in ten. About a quarter of those were measured as diffusivities, which we multiplied by our own heat capacities. For 19 oxide and nitride films the median was 0.8 too, but that range was 0.5 to 1.6, and it predicted the changes between one laboratory's films no better than assuming none. In–Zn and In–Ga–Zn oxides read 0.45 to 0.75, and no oxide of Hf or Zr could be checked. Other temperatures are nearly unchecked, and the cold values can be much lower still, as Si₃N₄'s was at 100 K.", "at_300_k_w_per_m_k": 0.633, "along_x_y_and_z_at_300_k_w_per_m_k": [0.697, 0.578, 0.625], "by_temperature_w_per_m_k": {"100 K": 0.355, "150 K": 0.468, "200 K": 0.542, "250 K": 0.594, "300 K": 0.633, "400 K": 0.689, "500 K": 0.725, "600 K": 0.751}}, "dielectric_response": {"method": "Perturbation theory in r²SCAN+rVV10 by our DFT code, on a shifted 2×2×2 mesh, with the ions' part from the harmonic modes at Γ. One soft mode can dominate that part in a cell.", "known_error": "These weren't themselves checked against measurements. In 356 oxide cells both constants were a median 2% above those of a method in VASP, whose static constant erred by about 25% against measured oxides. That one was 1.6 to 1.8 times too high for five of nine films with much La or Zr, and only 0.4 to 0.6 of the four highest measured constants, those of Nb₂O₅, SrTa₂O₆, LaLuO₃ and a bismuth borate.", "electronic_dielectric_constant": 2.34, "static_dielectric_constant": 5.38, "mean_born_charges_e": {"Al": 2.74, "B": 2.12, "Ca": 2.33, "O": -1.61, "Si": 3.2}}, "notes_on_the_results": {"caution": ["In this cell, as last relaxed in r²SCAN+rVV10 by our DFT code, boron has only two neighbours within 2 Å at 1 of 21 sites. The learned potential's fast quench often leaves such atoms, which a real glass needn't have. In r²SCAN+rVV10, cells with them typically have a harmonic mode at 1,800 to 2,100 cm⁻¹, which cells without them lack."]}, "run_times": ["r²SCAN+rVV10 relaxation, perturbation theory with a field and Allen–Feldman sums in our DFT code (97 atoms): 393 s on 16 vCPUs (AMD EPYC)."]}